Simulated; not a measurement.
{"subject": "a clean grain boundary", "material": "Al (fcc)", "boundary": "Σ19 (532)[-111] symmetric tilt boundary", "method": "Plane-wave PAW DFT in our DFT code, at 0 K, without vibrations or spin–orbit coupling. The cell is a periodic bicrystal of 170 atoms, with two equivalent boundaries about 14 Å apart. r²SCAN relaxed its atoms (to 0.01 eV/Å, from a shaken start in place of the program's test for saddles) and its third vector, with the other two held at r²SCAN's bulk lattice. The boundary's energy is the bicrystal's excess over the perfect crystal, on the same k-points in the plane. The work of separation is the energy to part one boundary into two faces in the same repeat, so it has no plastic work and no larger reconstruction. The faces are as the cut leaves them, and may keep part of the boundary. r²SCAN relaxed the faces on a coarser mesh, and their energy is on the bicrystal's. The values in PBEsol and RPBE are single points on r²SCAN's structures, scaled evenly to each method's own bulk volume. The bicrystal's mesh has 36 k-points, a Gaussian smearing of 0.15 eV is extrapolated to none, and the smooth cutoff's middle is 450 eV in r²SCAN, 450 eV in PBEsol and 450 eV in RPBE. The search for lower electronic states was on for these energies.", "search": "Potentials only proposed the structures. 1,086 trials, many with annealing, varied the grains' slide and the boundary's number of atoms, in repeats of up to 2 coincidence cells. Most ran on the learned potential NEP89, and the learned potential PET-MAD ranked the best. The first two searches, which were independent, ended on the same energy. r²SCAN relaxed 5 candidates, and this is the lowest that ended soundly, or the simplest within 0.003 J/m² plus 0.7% of it. The cut is the weakest that the potential found among 121 flat and wavy ones, with the two weakest compared in r²SCAN.", "lab_check": "This sort missed its lab check, of clean boundaries in metals. The median of three of our higher-energy boundaries stood for a polycrystal. The energies were measured hot, and ours are at 0 K. Works of separation are unchecked.", "our_tests": "These are of samples from all our crystals. Of 62 boundaries searched again, about three times as long and from other seeds, 4 fell by 3 to 5% in energy and no other by over 1%. In 30, grains 1.7 times as thick changed the energy by 1.3% on average (at most 6.5%), and the excess volume by 0.03 Å (10% of its mean). Relaxing 13 again, with no symmetry and the program's own tolerances and test for saddles, left 12 within 0.5%, while one grain of the other transformed. On six, VASP's r²SCAN was within 3% of our DFT code's in the work of separation, and in the energy within 4%, or 0.003 J/m² for a twin of 0.02.", "geometry": {"relation": "The upper grain is the lower one turned by 180° about the boundary's normal.", "disorientation_deg": 46.8, "lower_grain's_directions": {"x": "[-111]", "y": "[1-78]"}, "r²SCAN_lattice_constants_A": [3.995, 3.995, 3.995], "in_series": ["symmetric tilt about [-111], at 46.8° (the tilt angle, which is 0° on (110))"]}, "boundary_energy_J_m2": {"r²SCAN": 0.654, "PBEsol": 0.559, "RPBE": 0.493}, "work_of_separation_J_m2": {"r²SCAN": 1.55, "PBEsol": 1.72, "RPBE": 1.28}, "agreement": "The methods agree on the sign of the boundary's energy, and span 25% of r²SCAN's value. The methods agree on the sign of the work of separation, and span 28% of r²SCAN's value.", "r²SCAN_plain_faces": {"about": "r²SCAN relaxed the perfect crystal's slab, 14 Å thick or more and in its smallest repeat, at the flat cut on this plane that the potential found weakest. Where the grains' planes differ, it's the mean of their two slabs. The work to those faces is the work of that cleaving less the boundary's energy.", "work_of_cleaving_the_perfect_crystal_J_m2": 2.16, "work_of_separation_to_those_faces_J_m2": 1.51}, "r²SCAN_form": {"about": "A bond joins atoms within 3.41 Å. An atom is disturbed if its nearest shells, of twelve or more atoms, lie, as a root mean square, over a tenth of the shortest bond from their places in either grain. A hole's radius is the distance from its middle to the nearest nucleus. Counts are for one boundary.", "excess_volume_A3_per_A2": 0.45, "repeat_in_coincidence_cells": 2, "repeat's_area_A2": 98.4, "the_boundary's_plane_is": "no mirror or glide plane", "disturbed_atoms_per_nm2": 31.5, "net_bonds_missing_per_nm2": 14.2, "bonds_cut_in_separation_per_nm2": 38.6, "shortest_distances_A": {"bicrystal": {"Al–Al": 2.56}, "bulk": {"Al–Al": 2.82}}, "roomiest_hole's_radius_A": {"bicrystal": 2.33, "bulk": 2.0}}, "r²SCAN_sites": {"about": "The 12 most disturbed of the boundary's unlike sites, and then the bulk's.", "columns": ["element", "height_over_the_boundary_A", "in_each_repeat", "bonds", "shortest_bond_A", "mean_bond_A", "voronoi_volume_A3"], "rows": [["Al", -0.36, 1, 10, 2.58, 2.74, 15.6], ["Al", -0.42, 1, 10, 2.67, 2.82, 17.1], ["Al", 0.79, 1, 10, 2.56, 2.78, 16.3], ["Al", 0.79, 1, 11, 2.61, 2.83, 16.5], ["Al", -0.39, 1, 11, 2.68, 2.84, 16.9], ["Al", -0.47, 1, 11, 2.74, 2.86, 17.5], ["Al", 1.29, 1, 11, 2.61, 2.88, 17.3], ["Al", 0.84, 1, 11, 2.77, 2.86, 17.3], ["Al", 0.81, 1, 11, 2.71, 2.85, 17.1], ["Al", 0.93, 1, 11, 2.72, 2.92, 18.7], ["Al", -0.94, 1, 12, 2.81, 2.97, 18.9], ["Al", -1.75, 1, 10, 2.56, 2.79, 16.9], ["Al", "bulk", null, 12, 2.82, 2.82, 15.9]]}, "r²SCAN_other_forms": [{"repeat_in_coincidence_cells": 1, "boundary_energy_J_m2": 0.67, "excess_volume_A3_per_A2": 0.4}, {"repeat_in_coincidence_cells": 1, "boundary_energy_J_m2": 0.679, "excess_volume_A3_per_A2": 0.43}], "r²SCAN_structure": {"about": "The relaxed bicrystal, in Cartesian Å. One boundary lies at z = 14.22, and the other at about 0.", "cell": [[6.919, 0.0, 0.0], [2.306, 14.217, 0.0], [0.0, 0.0, 28.441]], "atoms": ["Al 5.86 12.83 0.79", "Al 1.28 5.79 0.79", "Al 1.26 2.98 0.81", "Al 5.92 9.97 0.84", "Al 5.89 7.20 0.93", "Al 1.47 0.33 1.29", "Al 5.93 4.45 1.58", "Al 3.72 11.39 1.84", "Al 5.97 1.54 1.93", "Al 3.65 8.62 1.93", "Al 8.35 12.97 2.06", "Al 3.66 5.86 2.12", "Al 3.64 3.04 2.31", "Al 8.26 10.15 2.39", "Al 1.33 7.43 2.89", "Al 3.70 0.30 2.91", "Al 1.36 4.57 3.21", "Al 6.04 11.66 3.25", "Al 5.97 8.87 3.45", "Al 1.37 1.83 3.54", "Al 5.97 6.11 3.82", "Al 3.69 13.21 3.88", "Al 5.95 3.28 4.14", "Al 3.68 10.32 4.27", "Al 5.99 0.44 4.49", "Al 3.67 7.54 4.50", "Al 3.67 4.75 4.77", "Al 8.32 11.86 4.78", "Al 3.68 1.99 5.13", "Al 8.28 9.08 5.15", "Al 1.36 6.27 5.47", "Al 5.99 13.37 5.47", "Al 1.36 3.47 5.80", "Al 5.99 10.54 5.81", "Al 5.98 7.76 6.13", "Al 1.37 0.66 6.13", "Al 5.98 4.97 6.42", "Al 3.69 12.06 6.47", "Al 5.98 2.15 6.75", "Al 3.68 9.23 6.81", "Al 8.29 13.55 7.08", "Al 3.68 6.44 7.10", "Al 3.68 3.66 7.40", "Al 8.30 10.75 7.41", "Al 3.68 0.84 7.73", "Al 1.37 7.93 7.76", "Al 5.99 12.22 8.07", "Al 1.38 5.14 8.07", "Al 1.37 2.35 8.41", "Al 5.99 9.44 8.44", "Al 3.68 13.75 8.72", "Al 5.99 6.65 8.74", "Al 5.99 3.86 9.00", "Al 3.69 10.93 9.08", "Al 5.98 1.01 9.33", "Al 3.68 8.12 9.41", "Al 8.30 12.41 9.68", "Al 3.69 5.35 9.73", "Al 3.67 2.54 9.97", "Al 8.29 9.64 10.00", "Al 5.98 13.89 10.31", "Al 1.38 6.79 10.37", "Al 1.39 4.05 10.75", "Al 5.99 11.14 10.78", "Al 1.34 1.22 11.02", "Al 5.96 8.34 11.09", "Al 3.72 12.65 11.32", "Al 6.01 5.56 11.36", "Al 5.98 2.76 11.49", "Al 3.70 9.79 11.69", "Al 8.29 14.03 11.90", "Al 3.68 7.02 12.12", "Al 3.70 4.21 12.30", "Al 8.29 11.28 12.30", "Al 3.68 1.35 12.42", "Al 1.39 8.49 12.47", "Al 1.46 5.75 13.27", "Al 6.16 12.82 13.28", "Al 1.50 2.90 13.43", "Al 5.96 9.94 13.56", "Al 1.35 0.02 13.70", "Al 5.88 7.13 13.75", "Al 3.72 11.50 13.80", "Al 6.04 4.34 13.83", "Al 6.05 1.60 13.86", "Al 3.37 1.39 15.01", "Al 7.94 8.43 15.01", "Al 7.97 11.24 15.03", "Al 3.30 4.25 15.06", "Al 3.34 7.01 15.15", "Al 7.76 13.89 15.51", "Al 3.30 9.76 15.80", "Al 5.51 2.82 16.06", "Al 3.25 12.68 16.15", "Al 5.58 5.60 16.15", "Al 0.88 1.25 16.28", "Al 5.57 8.36 16.34", "Al 5.58 11.17 16.53", "Al 0.96 4.06 16.61", "Al 7.89 6.79 17.11", "Al 5.52 13.92 17.13", "Al 7.86 9.65 17.43", "Al 3.18 2.56 17.47", "Al 3.26 5.35 17.67", "Al 7.85 12.39 17.76", "Al 3.26 8.11 18.04", "Al 5.54 1.00 18.10", "Al 3.27 10.94 18.36", "Al 5.54 3.90 18.49", "Al 3.23 13.77 18.71", "Al 5.56 6.68 18.72", "Al 5.56 9.46 18.99", "Al 0.91 2.36 19.00", "Al 5.55 12.23 19.35", "Al 0.95 5.14 19.37", "Al 7.86 7.95 19.69", "Al 3.23 0.85 19.69", "Al 7.87 10.75 20.02", "Al 3.23 3.67 20.03", "Al 3.24 6.46 20.35", "Al 7.85 13.56 20.35", "Al 3.25 9.25 20.64", "Al 5.54 2.16 20.69", "Al 3.24 12.06 20.97", "Al 5.55 4.98 21.03", "Al 0.93 0.67 21.30", "Al 5.55 7.77 21.32", "Al 5.55 10.56 21.62", "Al 0.92 3.47 21.64", "Al 5.55 13.38 21.95", "Al 7.85 6.28 21.98", "Al 3.24 1.99 22.29", "Al 7.85 9.08 22.30", "Al 7.86 11.87 22.63", "Al 3.24 4.78 22.66", "Al 5.55 0.47 22.94", "Al 3.24 7.56 22.96", "Al 3.24 10.35 23.22", "Al 5.53 3.29 23.30", "Al 3.25 13.20 23.55", "Al 5.55 6.10 23.63", "Al 0.92 1.81 23.90", "Al 5.53 8.87 23.95", "Al 5.56 11.67 24.19", "Al 0.94 4.58 24.22", "Al 3.24 0.32 24.53", "Al 7.85 7.43 24.59", "Al 7.84 10.17 24.97", "Al 3.24 3.08 25.00", "Al 7.88 12.99 25.24", "Al 3.26 5.88 25.31", "Al 5.51 1.57 25.54", "Al 3.21 8.66 25.58", "Al 3.24 11.46 25.71", "Al 5.53 4.43 25.91", "Al 0.93 0.19 26.13", "Al 5.55 7.20 26.34", "Al 5.52 10.00 26.52", "Al 0.93 2.93 26.52", "Al 5.55 12.87 26.64", "Al 7.84 5.73 26.70", "Al 7.76 8.47 27.49", "Al 3.07 1.39 27.51", "Al 7.73 11.31 27.65", "Al 3.26 4.27 27.78", "Al 7.88 14.20 27.92", "Al 3.35 7.09 27.97", "Al 5.51 2.71 28.02", "Al 3.19 9.88 28.05", "Al 3.18 12.61 28.08"]}, "run_times": ["search for the boundary's low forms, on the learned potential NEP89 (in LAMMPS) and the learned potential PET-MAD, 2 runs: 394 to 397 s each on 16 vCPUs (AMD EPYC).", "r²SCAN relaxation of the bulk, in our DFT code (1 atoms): 8 s on 16 vCPUs (AMD EPYC).", "r²SCAN relaxation of one form of the boundary, with single points of it and of the perfect crystal, in our DFT code, 4 runs (84 atoms): 104 to 137 s each on 16 vCPUs (AMD EPYC).", "r²SCAN relaxation of one form of the boundary, with single points of it and of the perfect crystal, in our DFT code (170 atoms): 116 s on 32 vCPUs (AMD EPYC).", "r²SCAN single points of the bicrystal and the perfect crystal, in our DFT code (170 atoms): 488 s on 32 vCPUs (Intel Xeon).", "search for the weakest cut, on the learned potential PET-MAD (170 atoms): 267 s on 16 vCPUs (AMD EPYC).", "r²SCAN relaxation and single point of the cleaved cell, in our DFT code, 2 runs (170 atoms): 210 to 400 s each on 32 vCPUs (AMD EPYC, AMD EPYC 9755).", "PBEsol relaxation of the bulk, in our DFT code (1 atoms): 8 s on 16 vCPUs (AMD EPYC).", "PBEsol single points of the bicrystal and the perfect crystal, in our DFT code (170 atoms): 218 s on 32 vCPUs (AMD EPYC 9755).", "PBEsol single point of the cleaved cell, in our DFT code (170 atoms): 253 s on 32 vCPUs (AMD EPYC 9755).", "RPBE relaxation of the bulk, in our DFT code (1 atoms): 9 s on 16 vCPUs (AMD EPYC).", "RPBE single points of the bicrystal and the perfect crystal, in our DFT code (170 atoms): 253 s on 32 vCPUs (AMD EPYC 9755).", "RPBE single point of the cleaved cell, in our DFT code (170 atoms): 308 s on 32 vCPUs (AMD EPYC 9755).", "r²SCAN single points of the bicrystal and the perfect crystal, in our DFT code, 2 runs (84 atoms): 299 to 435 s each on 16 vCPUs (Intel Xeon, Intel Xeon 6975P-C).", "search for the perfect crystal's weakest flat cut, on the learned potential PET-MAD (44 atoms): 32 s on 8 vCPUs (AMD EPYC).", "r²SCAN relaxation and single point of the cleaved cell, in our DFT code (44 atoms): 108 s on 16 vCPUs (Intel Xeon)."]}